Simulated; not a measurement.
{"formula": "K6VBr8", "space_group": "Fm-3m", "property": "relaxed structure and formation energy", "method": {"name": "r²SCAN+U+rVV10 (U = 1 eV on V)", "program": "dft", "known_error": "On oxides and halides with a U in our tests, it missed measured formation enthalpies by 0.03 eV per atom and volumes by 2% on average. Its competing phases and elements may have used any of our builds. Put on one zero, their energies agreed within 0.13 meV per atom in nine of ten, but about one magnetic run in fifty ended in another state."}, "notes": ["A learned potential took the relaxation's first steps, and DFT finished it. No distortion of lower symmetry was looked for, except any that an order of spins or orbitals brings, so the crystal may be unstable against one.", "The hull is built from a list of measured and predicted phases of these elements, in the same method. Most of those were relaxed by a learned potential and then loosely by DFT, which in a few left the potential's cell as it was.", "The energies of the metals with a U, and of O₂, F₂ and Cl₂, each have a shift that is fitted to measured formation enthalpies.", "A label such as Br1 counts that element's sites, in the structure's order.", "The formation energy is relative to bcc K, V's fitted energy and solid Br₂.", "Our list of phases has no other structure of this formula, so none was compared.", "In our tests on five chlorides and bromides, the gap in r²SCAN with a U was up to 1.5 eV too narrow.", "r²SCAN+U+rVV10 can choose the wrong magnetic order, or give one to a crystal that really has none."], "caution": "Some of these results are doubtful; see the notes after them.", "structure": {"cell": {"a": 12.889}, "sites": [["K", "24d", 0, 0.25, 0.25], ["V", "4a", 0, 0, 0], ["Br", "8c", 0.25, 0.25, 0.25], ["Br", "24e", 0.2103, 0, 0]], "relaxed_in": "r²SCAN+U+rVV10 (U = 1 eV on V)", "before_relaxation": {"source": "a calculated one, made by putting other elements into a structure from the Materials Project or the Crystallography Open Database and relaxing it with the learned potential PET-OMat", "space_group": "Fm-3m", "cell": {"a": 13.185}, "sites": [["K", "24d", 0, 0.25, 0.25], ["V", "4a", 0, 0, 0], ["Br", "8c", 0.25, 0.25, 0.25], ["Br", "24e", 0.2055, 0, 0]]}}, "values": {"formation_energy_eV_per_atom": -1.805, "energy_above_hull_meV_per_atom": 25, "band_gap_eV": 3.1, "gap_is_direct": true, "least_direct_gap_eV": 3.1, "density_g_per_cm3": 2.87, "volume_Å3_per_atom": 35.68, "magnetic_order": "ferromagnetic", "kind_of_order_is_decided_in_this_method": false, "net_moment_μB_per_formula_unit": 3.0, "dimensions_of_bonding": 3, "is_polar": false, "nearest_neighbours_Å": {"V–Br": 2.71, "K–Br": 3.22}, "neighbours": {"K": "6 Br (2 at 3.22 and 4 at 3.26 Å) [KBr₆ octahedron, angles 72 to 108°]", "V": "6 Br at 2.71 Å [VBr₆ octahedron]", "Br1": "6 K at 3.22 Å", "Br2": "1 V at 2.71 Å and 4 K at 3.26 Å"}, "lowest_mixture_of_other_formulas": [{"formula": "K4VBr6", "space_group": "R-3c", "share_of_atoms": 0.733, "formation_energy_eV_per_atom": -1.775, "structure_is_by_analogy": true}, {"formula": "KBr", "space_group": "Fm-3m", "share_of_atoms": 0.267, "formation_energy_eV_per_atom": -1.979, "structure_is_from": "the Materials Project"}], "energy_above_that_mixture_meV_per_atom": 25}, "notes_on_the_results": {"notes": ["Another state ties with parallel spins, which are shown by convention.", "The relaxed crystal is itself among the listed phases, one from Alexandria.", "The magnetic order is undecided, since the lowest states are too close to rank with confidence. The spins lie 9.1 Å or more apart and hardly couple, so they would be paramagnetic at all but the lowest temperatures.", "The gap depends on the order: in r²SCAN+U+rVV10 and on the same k-points, another state, with opposed spins and no net moment, has a gap that is 0.07 eV wider.", "Occupations of the d shells' natural orbitals, out of 1 for each spin, with U = 1 eV on V: V, majority 0.99 × 3, 0.15 × 2 and minority 0.12 × 2, 0.03 × 3.", "The band gap is direct, at X. Both edges of the gap belong to the majority spin."]}, "run_times": {"relaxation_and_ground_state": ["The learned potential PET-OMat, first guess at the structure, which DFT may not use (15 atoms): 9 s on 4 vCPUs (AMD EPYC).", "r²SCAN+U+rVV10 single point, 4 runs (spin-polarised): from 18 s (15 atoms, 32 k-points, light settings) to 30 s (30 atoms, 8 k-points, light settings) on 4 vCPUs (Intel Xeon), summing to 93 s.", "r²SCAN+U+rVV10 single point (30 atoms, 16 k-points, spin-polarised, light settings): 6 s on 16 vCPUs (AMD EPYC).", "r²SCAN+U+rVV10 relaxation, 3 runs (spin-polarised): from 7 s (15 atoms, 4×4×4 k-mesh, 2 steps) to 37 s (30 atoms, 32 k-points, 2 steps) on 16 vCPUs, summing to 53 s.", "r²SCAN+U+rVV10 single point (15 atoms, 16 k-points, light settings): 77 s on 4 vCPUs (Intel Xeon).", "r²SCAN+U+rVV10 single point with band energies, 3 runs (15 atoms, 4×4×4 k-mesh, spin-polarised): from 7 s (bands at 19 k-points) to 10 s (bands at 22 k-points) on 16 vCPUs (AMD EPYC), summing to 26 s.", "Together these used 35 vCPU-minutes."]}}